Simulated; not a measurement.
{"material": "Ta₂AlC on CdZnTe₂(001)", "family": "metallic compounds on III–V and II–VI semiconductors", "design": {"semiconductor": "CdZnTe2", "face": "(001)", "contact": "Ta2AlC"}, "name": "Ta₂AlC on CdZnTe₂(001)", "semiconductor": "CdZnTe2", "semiconductor_face": "(001)", "contact": "Ta2AlC", "contact_structure": "MAX phase", "contact_space_group": "P6_3/mmc", "spin": "none, so any magnetic order is left out", "terminating_element": null, "segregated_element": null, "method": "Periodic cells of alternating semiconductor and contact, each with two interfaces and its own orientation of the contact, which takes the strain. The learned potential PET-MAD chose each cell's endings and arrangement. Our DFT code then relaxed all but the semiconductor's middle in r²SCAN (PAW, 480 eV). A barrier joins r²SCAN's Fermi level to the bulk's HSE06 band edges through the electrostatic potential in that middle, with spin–orbit coupling in the valence edge. It and the interface energy are means of the cell's two interfaces. The interface energy is against the bulk semiconductor and the strained contact, whose strain energy is the learned potential's, at the chemical potentials given, which are in the middle of any range that is left free, and against the pure element for any added atoms. That with no reservoir has each cell at the potentials that favour it least, of those that the two crystals allow with the difference between the two mixed elements held as given. A relaxation has settled once its forces are under 0.12 eV/Å and the next step promises under 0.03 eV, or once they are under 0.35 eV/Å and two steps have gained under 0.03 eV.", "check_against_measurements": {"summary": "This method failed its comparison with measurements on such contacts. Against 47 published barriers of cleanly laid contacts on III–V crystals, nearly all pure metals and two on an antimony-covered face, it was 0.30 eV off (root mean square), and 0.19 eV too low on average. The difference between two contacts on one crystal was 0.22 eV off, which is worse than the 0.17 eV of predicting none, though the difference between two semiconductors under one metal did beat that. These compounds, the ordered alloys and interface energies are unchecked. So these values are this method's, and aren't known to be a real contact's.", "properties": {}}, "notes": ["every interface is clean and at 0 K; the search lets the outer 3 to 4 Å of each crystal mix, which for a reactive metal can take up most or all of the contact, as that may be only 11 Å thick", "the search is short and can miss the lowest arrangement, and the barriers have no image lowering or band bending", "the k-mesh is shifted to leave out the zone's centre, so states at a band's very edge aren't sampled; a negative barrier means that the Fermi level lies in the band, and its size is rough", "VASP supplied the band edges' small steps from the k-mesh to the true extrema, and the spin–orbit shift", "the two mixed elements' chemical potentials differ as the energies of formation of CdTe and ZnTe do, or as nearly as the contact allows", "CdZnTe₂ is an ordered crystal, which stands for the alloy with equal parts", "a parent compound's calculated gap is 0.2 to 0.4 eV too narrow, so this crystal's is probably narrower than the real alloy's", "the comparison with measurements above has no II–VI crystal; in a separate one, electron barriers on ZnS, ZnTe and CdTe were nearly 0.4 eV too low"], "caution": "Some of these results are doubtful; see the notes after them.", "electron_barrier_eV": 0.37, "hole_barrier_eV": 1.1, "hse06_band_gap_eV": 1.48, "interface_energy_J_per_m2": 0.81, "interface_energy_with_no_reservoir_J_per_m2": 1.89, "values_are": "means over the cells", "cells_without_a_result": 0, "barrier_standard_error_eV": 0.1, "barrier_standard_error_is": "from the difference between a cell's two interfaces", "chemical_potentials_against_the_elements_eV": {"Cd": -0.56, "Zn": -0.56, "Te": -0.56, "Ta": -0.41, "Al": -0.83, "C": -0.83}, "cells": [{"contact_face": "(0001)", "contact_strains_percent": [2.7, -1.2], "area_angstrom2": 99.8, "formula": "C36Al24Cd21Ta72Te46Zn20", "electron_barrier_eV": 0.29, "hole_barrier_eV": 1.19, "interface_energy_J_per_m2": 0.76, "depth_of_the_deepest_atom_whose_bonding_differs_from_the_bulks_angstrom": 3.5, "k_mesh": [4, 2, 1], "largest_force_eV_per_angstrom": 0.061, "relaxation_settled": true, "thickest_mixed_layer_angstrom": 0.0, "contact_atoms": 132, "contact_atoms_over_3.6_angstrom_from_the_semiconductors": 103, "structure_from_the_learned_potential": {"lattice_angstrom": [[4.468, 4.468, 0.0], [-13.403, 8.936, 0.0], [0.45, -2.967, 46.078]], "species": ["Ta", "Ta", "Ta", "Ta", "Ta", "Ta", "Ta", "Ta", "Ta", "Ta", "Ta", "Ta", "C", "C", "C", "C", "C", "C", "C", "C", "C", "C", "C", "C", "Ta", "Ta", "Ta", "Ta", "Ta", "Ta", "Ta", "Ta", "Ta", "Ta", "Ta", "Ta", "Te", "Te", "Te", "Te", "Te", "Te", "Cd", "Cd", "Cd", "Cd", "Cd", "Te", "Te", "Te", "Te", "Te", "Zn", "Zn", "Zn", "Zn", "Zn", "Te", "Te", "Te", "Te", "Te", "Cd", "Cd", "Cd", "Cd", "Cd", "Te", "Te", "Te", "Te", "Te", "Zn", "Zn", "Zn", "Zn", "Zn", "Te", "Te", "Te", "Te", "Te", "Cd", "Cd", "Cd", "Cd", "Cd", "Te", "Te", "Te", "Te", "Te", "Zn", "Zn", "Zn", "Zn", "Zn", "Te", "Te", "Te", "Te", "Te", "Cd", "Cd", "Cd", "Cd", "Cd", "Te", "Te", "Te", "Te", "Te", "Zn", "Zn", "Zn", "Cd", "Te", "Te", "Te", "Zn", "Te", "Zn", "Te", "Ta", "Ta", "Ta", "Ta", "Ta", "Ta", "Ta", "Ta", "Ta", "Ta", "Ta", "Ta", "C", "C", "C", "C", "C", "C", "C", "C", "C", "C", "C", "C", "Ta", "Ta", "Ta", "Ta", "Ta", "Ta", "Ta", "Ta", "Ta", "Ta", "Ta", "Ta", "Al", "Al", "Al", "Al", "Al", "Al", "Al", "Al", "Al", "Al", "Al", "Al", "Ta", "Ta", "Ta", "Ta", "Ta", "Ta", "Ta", "Ta", "Ta", "Ta", "Ta", "Ta", "C", "C", "C", "C", "C", "C", "C", "C", "C", "C", "C", "C", "Ta", "Ta", "Ta", "Ta", "Ta", "Ta", "Ta", "Ta", "Ta", "Ta", "Ta", "Ta", "Al", "Al", "Al", "Al", "Al", "Al", "Al", "Al", "Al", "Al", "Al", "Al"], "cartesian_positions_angstrom": [[-0.276, 4.248, -17.401], [-3.245, 4.993, -17.396], [0.476, 1.261, -17.391], [2.704, 3.502, -17.388], [-2.492, 2.004, -17.384], [-6.991, 8.714, -17.38], [-3.984, 7.969, -17.366], [-6.212, 5.723, -17.367], [-1.016, 7.239, -17.366], [-7.715, 11.683, -17.362], [-9.936, 9.447, -17.363], [-9.197, 6.499, -17.356], [-8.988, 12.956, -16.166], [-0.754, 2.494, -16.167], [1.46, 4.75, -16.151], [-2.256, 8.478, -16.14], [-3.734, 3.275, -16.138], [-4.458, 6.215, -16.134], [-11.205, 10.718, -16.136], [-1.525, 5.489, -16.131], [-5.247, 9.212, -16.123], [-7.465, 6.993, -16.121], [-10.443, 7.732, -16.109], [-8.215, 9.947, -16.106], [-5.73, 7.466, -14.954], [0.222, 5.995, -14.953], [-1.998, 3.739, -14.95], [-11.721, 8.984, -14.932], [-3.494, 9.72, -14.924], [-9.47, 11.226, -14.916], [-6.469, 10.451, -14.906], [0.936, 3.044, -14.905], [-2.745, 6.75, -14.848], [-4.99, 4.506, -14.831], [3.186, 5.239, -14.805], [-8.711, 8.238, -14.78], [-10.185, 9.664, -12.741], [-8.809, 12.808, -12.727], [-3.116, 4.84, -12.685], [-6.733, 8.603, -12.646], [1.165, 4.866, -12.625], [-2.299, 8.767, -12.588], [-9.36, 6.55, -12.383], [-0.844, 2.47, -12.357], [-2.091, 6.621, -10.596], [-6.6, 6.494, -10.531], [-11.077, 11.078, -10.139], [-0.279, 2.253, -9.494], [-9.143, 6.7, -9.467], [0.32, 6.703, -9.37], [-8.538, 11.163, -9.308], [-4.367, 6.677, -9.04], [-8.934, 8.995, -7.85], [-4.465, 4.283, -7.764], [-4.484, 9.04, -7.8], [-0.021, -0.07, -7.846], [-0.019, 4.53, -7.882], [-11.169, 8.936, -6.376], [-2.234, 8.936, -6.376], [-6.702, 8.936, -6.376], [2.234, 4.468, -6.376], [-2.234, 4.468, -6.376], [-6.702, 11.169, -4.653], [-2.234, 6.702, -4.653], [-6.702, 6.702, -4.653], [-11.169, 11.169, -4.653], [-2.234, 2.234, -4.653], [-8.936, 6.702, -2.929], [0.0, 6.702, -2.929], [-4.468, 6.702, -2.929], [-8.936, 11.169, -2.929], [0.0, 2.234, -2.929], [-8.936, 8.936, -1.464], [-4.468, 4.468, -1.464], [-4.468, 8.936, -1.464], [0.0, 0.0, -1.464], [0.0, 4.468, -1.464], [-11.169, 8.936, 0.0], [-2.234, 8.936, 0.0], [-6.702, 8.936, 0.0], [2.234, 4.468, 0.0], [-2.234, 4.468, 0.0], [-6.702, 11.169, 1.724], [-2.234, 6.702, 1.724], [-6.702, 6.702, 1.724], [-11.169, 11.169, 1.724], [-2.234, 2.234, 1.724], [-8.936, 6.702, 3.447], [0.0, 6.702, 3.447], [-4.468, 6.702, 3.447], [-8.936, 11.169, 3.447], [0.0, 2.234, 3.447], [-8.936, 8.936, 4.912], [-4.468, 4.468, 4.912], [-4.468, 8.936, 4.912], [0.0, 0.0, 4.912], [0.0, 4.468, 4.912], [-11.169, 8.936, 6.376], [-2.234, 8.936, 6.376], [-6.702, 8.936, 6.376], [2.234, 4.468, 6.376], [-2.234, 4.468, 6.376], [-6.744, 11.175, 8.12], [-2.074, 6.636, 8.138], [-6.578, 6.695, 8.024], [-11.281, 11.171, 8.037], [-2.296, 2.222, 8.154], [0.003, 2.66, 9.756], [-8.823, 6.948, 9.738], [-0.003, 6.899, 9.92], [-4.457, 6.495, 9.866], [-9.062, 11.108, 9.888], [-0.05, 0.236, 10.31], [-4.254, 8.951, 10.466], [-0.143, 6.115, 12.465], [-8.578, 7.79, 12.465], [-2.326, 8.554, 12.55], [2.632, 4.981, 12.542], [-2.377, 4.08, 12.56], [-4.677, 6.148, 12.571], [-11.785, 8.822, 12.604], [-9.495, 10.984, 12.623], [-5.84, 9.456, 12.677], [-2.815, 2.08, 14.674], [-4.281, 8.019, 14.721], [0.174, 1.255, 14.71], [-0.578, 4.297, 14.762], [2.409, 3.466, 14.806], [-6.507, 5.768, 14.829], [-10.187, 9.452, 14.814], [-1.306, 7.285, 14.837], [-7.974, 11.674, 14.84], [-3.56, 5.069, 14.88], [-9.469, 6.464, 14.921], [-7.26, 8.696, 14.92], [-1.075, 2.537, 15.948], [1.183, 4.773, 15.961], [-9.249, 12.942, 15.97], [-11.496, 10.676, 16.006], [-1.794, 5.521, 16.02], [-4.037, 3.301, 16.025], [-2.553, 8.511, 16.073], [-10.73, 7.733, 16.086], [-4.797, 6.294, 16.106], [-5.516, 9.218, 16.125], [-8.496, 9.963, 16.12], [-7.756, 6.987, 16.145], [2.899, 5.279, 17.21], [0.651, 3.026, 17.214], [-0.041, 6.009, 17.251], [-2.294, 3.764, 17.262], [-12.013, 9.002, 17.277], [-9.78, 11.232, 17.281], [-3.038, 6.773, 17.298], [-5.28, 4.525, 17.312], [-3.787, 9.72, 17.346], [-6.781, 10.484, 17.346], [-6.019, 7.507, 17.353], [-9.03, 8.251, 17.354], [-8.064, 11.751, 19.529], [-9.526, 6.515, 19.551], [-10.303, 9.524, 19.53], [-7.294, 8.76, 19.552], [-4.292, 7.997, 19.548], [-1.31, 7.25, 19.522], [-2.807, 2.039, 19.504], [-6.533, 5.764, 19.547], [-3.548, 5.026, 19.52], [-0.569, 4.28, 19.501], [2.366, 3.56, 19.5], [0.136, 1.327, 19.503], [-6.786, 10.487, 21.763], [-3.8, 9.737, 21.764], [-9.021, 8.253, 21.761], [-6.034, 7.504, 21.762], [-3.05, 6.756, 21.76], [-0.072, 6.012, 21.756], [2.899, 5.27, 21.761], [-5.283, 4.521, 21.759], [-2.307, 3.778, 21.752], [0.665, 3.038, 21.76], [-9.768, 11.233, 21.758], [-12.001, 8.998, 21.758], [-8.514, 9.98, 23.0], [-5.531, 9.234, 23.0], [-10.747, 7.746, 23.001], [-7.765, 7.0, 22.999], [-4.783, 6.253, 22.998], [-1.803, 5.507, 22.997], [1.173, 4.765, 23.002], [-2.547, 8.488, 22.999], [-4.036, 3.274, 22.999], [-1.063, 2.53, 23.001], [-11.49, 10.722, 23.002], [-9.256, 12.956, 23.004], [-8.008, 11.708, 24.248], [-9.496, 6.497, 24.246], [-10.243, 9.475, 24.246], [-7.263, 8.73, 24.244], [-4.282, 7.985, 24.244], [-1.302, 7.241, 24.244], [-2.793, 2.03, 24.25], [-6.515, 5.752, 24.247], [-3.536, 5.008, 24.244], [-0.56, 4.263, 24.244], [2.416, 3.518, 24.246], [0.183, 1.285, 24.247], [-6.752, 10.436, 26.481], [-3.782, 9.7, 26.48], [-8.985, 8.215, 26.482], [-6.01, 7.48, 26.484], [-3.032, 6.731, 26.486], [-0.066, 5.979, 26.478], [2.927, 5.23, 26.473], [-5.263, 4.49, 26.483], [-2.284, 3.764, 26.479], [0.684, 3.011, 26.478], [-9.739, 11.193, 26.474], [-11.971, 8.962, 26.473]]}, "structure_relaxed_in_r2scan": {"lattice_angstrom": [[4.468, 4.468, 0.0], [-13.403, 8.936, 0.0], [0.444, -2.936, 46.071]], "species": ["Ta", "Ta", "Ta", "Ta", "Ta", "Ta", "Ta", "Ta", "Ta", "Ta", "Ta", "Ta", "C", "C", "C", "C", "C", "C", "C", "C", "C", "C", "C", "C", "Ta", "Ta", "Ta", "Ta", "Ta", "Ta", "Ta", "Ta", "Ta", "Ta", "Ta", "Ta", "Te", "Te", "Te", "Te", "Te", "Te", "Cd", "Cd", "Cd", "Cd", "Cd", "Te", "Te", "Te", "Te", "Te", "Zn", "Zn", "Zn", "Zn", "Zn", "Te", "Te", "Te", "Te", "Te", "Cd", "Cd", "Cd", "Cd", "Cd", "Te", "Te", "Te", "Te", "Te", "Zn", "Zn", "Zn", "Zn", "Zn", "Te", "Te", "Te", "Te", "Te", "Cd", "Cd", "Cd", "Cd", "Cd", "Te", "Te", "Te", "Te", "Te", "Zn", "Zn", "Zn", "Zn", "Zn", "Te", "Te", "Te", "Te", "Te", "Cd", "Cd", "Cd", "Cd", "Cd", "Te", "Te", "Te", "Te", "Te", "Zn", "Zn", "Zn", "Cd", "Te", "Te", "Te", "Zn", "Te", "Zn", "Te", "Ta", "Ta", "Ta", "Ta", "Ta", "Ta", "Ta", "Ta", "Ta", "Ta", "Ta", "Ta", "C", "C", "C", "C", "C", "C", "C", "C", "C", "C", "C", "C", "Ta", "Ta", "Ta", "Ta", "Ta", "Ta", "Ta", "Ta", "Ta", "Ta", "Ta", "Ta", "Al", "Al", "Al", "Al", "Al", "Al", "Al", "Al", "Al", "Al", "Al", "Al", "Ta", "Ta", "Ta", "Ta", "Ta", "Ta", "Ta", "Ta", "Ta", "Ta", "Ta", "Ta", "C", "C", "C", "C", "C", "C", "C", "C", "C", "C", "C", "C", "Ta", "Ta", "Ta", "Ta", "Ta", "Ta", "Ta", "Ta", "Ta", "Ta", "Ta", "Ta", "Al", "Al", "Al", "Al", "Al", "Al", "Al", "Al", "Al", "Al", "Al", "Al"], "cartesian_positions_angstrom": [[-0.291, 4.237, -17.427], [-3.237, 4.977, -17.399], [0.483, 1.257, -17.408], [2.699, 3.49, -17.402], [-2.498, 1.981, -17.393], [-6.986, 8.706, -17.398], [-3.983, 7.958, -17.396], [-6.202, 5.713, -17.39], [-1.005, 7.228, -17.378], [-7.72, 11.681, -17.398], [-9.939, 9.449, -17.37], [-9.197, 6.508, -17.376], [-8.985, 12.946, -16.161], [-0.752, 2.485, -16.168], [1.45, 4.719, -16.147], [-2.247, 8.466, -16.161], [-3.74, 3.244, -16.132], [-4.46, 6.199, -16.133], [-11.199, 10.71, -16.134], [-1.517, 5.463, -16.126], [-5.237, 9.208, -16.157], [-7.46, 6.978, -16.123], [-10.446, 7.725, -16.118], [-8.202, 9.954, -16.118], [-5.714, 7.461, -15.007], [0.217, 5.967, -14.966], [-2.008, 3.693, -14.975], [-11.712, 8.968, -14.936], [-3.468, 9.689, -14.951], [-9.463, 11.222, -14.92], [-6.439, 10.429, -14.955], [0.95, 3.018, -14.923], [-2.742, 6.739, -14.893], [-5.001, 4.495, -14.834], [3.2, 5.226, -14.788], [-8.694, 8.243, -14.783], [-10.188, 9.682, -12.739], [-8.786, 12.828, -12.717], [-3.103, 4.853, -12.716], [-6.699, 8.596, -12.683], [1.198, 4.823, -12.627], [-2.318, 8.839, -12.551], [-9.346, 6.538, -12.442], [-0.822, 2.515, -12.429], [-2.112, 6.697, -10.667], [-6.58, 6.517, -10.586], [-11.093, 11.162, -10.173], [-0.292, 2.249, -9.476], [-9.128, 6.717, -9.455], [0.293, 6.698, -9.37], [-8.558, 11.174, -9.292], [-4.362, 6.676, -9.03], [-8.936, 8.997, -7.862], [-4.472, 4.283, -7.778], [-4.482, 9.046, -7.826], [-0.021, -0.056, -7.851], [-0.026, 4.528, -7.902], [-11.169, 8.936, -6.376], [-2.234, 8.936, -6.376], [-6.702, 8.936, -6.376], [2.234, 4.468, -6.376], [-2.234, 4.468, -6.376], [-6.702, 11.169, -4.653], [-2.234, 6.702, -4.653], [-6.702, 6.702, -4.653], [-11.169, 11.169, -4.653], [-2.234, 2.234, -4.653], [-8.936, 6.702, -2.929], [0.0, 6.702, -2.929], [-4.468, 6.702, -2.929], [-8.936, 11.169, -2.929], [0.0, 2.234, -2.929], [-8.936, 8.936, -1.464], [-4.468, 4.468, -1.464], [-4.468, 8.936, -1.464], [0.0, 0.0, -1.464], [0.0, 4.468, -1.464], [-11.169, 8.936, 0.0], [-2.234, 8.936, 0.0], [-6.702, 8.936, 0.0], [2.234, 4.468, 0.0], [-2.234, 4.468, 0.0], [-6.702, 11.169, 1.724], [-2.234, 6.702, 1.724], [-6.702, 6.702, 1.724], [-11.169, 11.169, 1.724], [-2.234, 2.234, 1.724], [-8.936, 6.702, 3.447], [0.0, 6.702, 3.447], [-4.468, 6.702, 3.447], [-8.936, 11.169, 3.447], [0.0, 2.234, 3.447], [-8.936, 8.936, 4.912], [-4.468, 4.468, 4.912], [-4.468, 8.936, 4.912], [0.0, 0.0, 4.912], [0.0, 4.468, 4.912], [-11.169, 8.936, 6.376], [-2.234, 8.936, 6.376], [-6.702, 8.936, 6.376], [2.234, 4.468, 6.376], [-2.234, 4.468, 6.376], [-6.733, 11.169, 8.14], [-2.077, 6.638, 8.162], [-6.556, 6.692, 8.035], [-11.271, 11.173, 8.054], [-2.256, 2.225, 8.174], [0.025, 2.652, 9.778], [-8.798, 6.908, 9.727], [0.021, 6.826, 9.935], [-4.44, 6.46, 9.859], [-9.034, 11.104, 9.909], [-0.047, 0.226, 10.359], [-4.231, 8.909, 10.498], [-0.141, 6.181, 12.524], [-8.42, 7.606, 12.485], [-2.302, 8.545, 12.516], [2.648, 4.96, 12.598], [-2.323, 4.092, 12.583], [-4.739, 6.164, 12.581], [-11.746, 8.86, 12.633], [-9.274, 10.804, 12.644], [-5.864, 9.464, 12.622], [-2.813, 2.109, 14.706], [-4.303, 8.026, 14.671], [0.163, 1.296, 14.747], [-0.582, 4.304, 14.809], [2.346, 3.481, 14.864], [-6.516, 5.794, 14.795], [-10.22, 9.492, 14.843], [-1.325, 7.322, 14.856], [-8.0, 11.695, 14.876], [-3.575, 5.099, 14.889], [-9.481, 6.462, 14.912], [-7.28, 8.718, 14.877], [-1.093, 2.558, 15.991], [1.168, 4.789, 16.007], [-9.267, 12.961, 15.98], [-11.504, 10.693, 16.056], [-1.812, 5.544, 16.026], [-4.047, 3.32, 16.033], [-2.558, 8.531, 16.056], [-10.749, 7.743, 16.073], [-4.807, 6.303, 16.076], [-5.53, 9.228, 16.09], [-8.509, 9.977, 16.11], [-7.767, 6.996, 16.102], [2.885, 5.286, 17.244], [0.632, 3.026, 17.273], [-0.049, 6.021, 17.268], [-2.305, 3.78, 17.298], [-12.023, 9.009, 17.285], [-9.776, 11.242, 17.313], [-3.05, 6.782, 17.302], [-5.276, 4.537, 17.326], [-3.785, 9.728, 17.329], [-6.789, 10.476, 17.344], [-6.023, 7.515, 17.337], [-9.031, 8.242, 17.331], [-8.065, 11.764, 19.535], [-9.533, 6.535, 19.547], [-10.302, 9.524, 19.533], [-7.304, 8.764, 19.549], [-4.31, 8.027, 19.546], [-1.334, 7.282, 19.522], [-2.837, 2.074, 19.515], [-6.554, 5.79, 19.542], [-3.574, 5.073, 19.526], [-0.593, 4.315, 19.514], [2.355, 3.588, 19.51], [0.104, 1.352, 19.524], [-6.783, 10.477, 21.741], [-3.796, 9.732, 21.751], [-9.016, 8.243, 21.74], [-6.03, 7.497, 21.742], [-3.05, 6.757, 21.744], [-0.074, 6.01, 21.734], [2.898, 5.264, 21.737], [-5.285, 4.521, 21.74], [-2.308, 3.774, 21.727], [0.667, 3.031, 21.73], [-9.764, 11.223, 21.736], [-11.998, 8.99, 21.736], [-8.518, 9.989, 22.989], [-5.537, 9.243, 22.994], [-10.753, 7.757, 22.989], [-7.767, 7.012, 22.996], [-4.789, 6.266, 22.995], [-1.81, 5.519, 22.986], [1.165, 4.776, 22.987], [-2.552, 8.502, 22.999], [-4.043, 3.287, 22.989], [-1.068, 2.541, 22.984], [-11.497, 10.73, 22.989], [-9.26, 12.966, 22.991], [-8.017, 11.732, 24.243], [-9.509, 6.524, 24.244], [-10.252, 9.501, 24.243], [-7.273, 8.757, 24.245], [-4.293, 8.012, 24.249], [-1.312, 7.266, 24.245], [-2.803, 2.054, 24.242], [-6.524, 5.781, 24.253], [-3.543, 5.032, 24.242], [-0.57, 4.285, 24.235], [2.406, 3.539, 24.235], [0.172, 1.307, 24.243], [-6.735, 10.458, 26.457], [-3.782, 9.728, 26.452], [-8.981, 8.209, 26.458], [-6.003, 7.494, 26.461], [-3.022, 6.737, 26.454], [-0.032, 5.973, 26.447], [2.925, 5.225, 26.446], [-5.247, 4.489, 26.449], [-2.26, 3.749, 26.444], [0.7, 3.015, 26.447], [-9.728, 11.201, 26.447], [-11.957, 8.959, 26.448]]}}, {"contact_face": "(0001)", "contact_strains_percent": [0.6, -3.2], "area_angstrom2": 119.8, "formula": "C45Al30Cd24Ta90Te56Zn24", "electron_barrier_eV": 0.51, "hole_barrier_eV": 0.97, "interface_energy_J_per_m2": 0.93, "rough_electron_barriers_at_the_semiconductors_upper_and_lower_faces_from_the_field_in_its_middle_eV": [0.8, 0.21], "depth_of_the_deepest_atom_whose_bonding_differs_from_the_bulks_angstrom": 3.6, "k_mesh": [4, 2, 1], "largest_force_eV_per_angstrom": 0.114, "relaxation_settled": true, "thickest_mixed_layer_angstrom": 0.0, "contact_atoms": 165, "contact_atoms_over_3.6_angstrom_from_the_semiconductors": 125, "structure_from_the_learned_potential": {"lattice_angstrom": [[-8.936, 0.0, 0.0], [-4.468, -13.403, 0.0], [-1.284, 0.604, 46.896]], "species": ["Ta", "Ta", "Ta", "Ta", "Ta", "Ta", "Ta", "Ta", "Ta", "Ta", "Ta", "Ta", "Ta", "Ta", "Ta", "C", "C", "C", "C", "C", "C", "C", "C", "C", "C", "C", "C", "C", "C", "C", "Ta", "Ta", "Ta", "Ta", "Ta", "Ta", "Ta", "Ta", "Ta", "Ta", "Ta", "Ta", "Ta", "Ta", "Ta", "Te", "Te", "Te", "Te", "Te", "Te", "Te", "Cd", "Cd", "Cd", "Cd", "Cd", "Cd", "Te", "Te", "Te", "Te", "Te", "Te", "Zn", "Zn", "Zn", "Zn", "Zn", "Zn", "Te", "Te", "Te", "Te", "Te", "Te", "Cd", "Cd", "Cd", "Cd", "Cd", "Cd", "Te", "Te", "Te", "Te", "Te", "Te", "Zn", "Zn", "Zn", "Zn", "Zn", "Zn", "Te", "Te", "Te", "Te", "Te", "Te", "Cd", "Cd", "Cd", "Cd", "Cd", "Cd", "Te", "Te", "Te", "Te", "Te", "Te", "Zn", "Zn", "Zn", "Zn", "Zn", "Zn", "Te", "Te", "Te", "Te", "Te", "Te", "Cd", "Cd", "Cd", "Cd", "Cd", "Cd", "Te", "Te", "Te", "Te", "Zn", "Te", "Te", "Zn", "Zn", "Zn", "Zn", "Te", "Te", "Te", "Te", "Te", "Zn", "Te", "Te", "Ta", "Ta", "Ta", "Ta", "Ta", "Ta", "Ta", "Ta", "Ta", "Ta", "Ta", "Ta", "Ta", "Ta", "Ta", "C", "C", "C", "C", "C", "C", "C", "C", "C", "C", "C", "C", "C", "C", "C", "Ta", "Ta", "Ta", "Ta", "Ta", "Ta", "Ta", "Ta", "Ta", "Ta", "Ta", "Ta", "Ta", "Ta", "Ta", "Al", "Al", "Al", "Al", "Al", "Al", "Al", "Al", "Al", "Al", "Al", "Al", "Al", "Al", "Al", "Ta", "Ta", "Ta", "Ta", "Ta", "Ta", "Ta", "Ta", "Ta", "Ta", "Ta", "Ta", "Ta", "Ta", "Ta", "C", "C", "C", "C", "C", "C", "C", "C", "C", "C", "C", "C", "C", "C", "C", "Ta", "Ta", "Ta", "Ta", "Ta", "Ta", "Ta", "Ta", "Ta", "Ta", "Ta", "Ta", "Ta", "Ta", "Ta", "Al", "Al", "Al", "Al", "Al", "Al", "Al", "Al", "Al", "Al", "Al", "Al", "Al", "Al", "Al"], "cartesian_positions_angstrom": [[-9.104, -4.751, -17.489], [-7.617, -2.061, -17.478], [-1.682, -2.05, -17.462], [-10.602, -7.437, -17.449], [-4.636, -2.058, -17.452], [-3.174, -4.76, -17.456], [-6.096, -4.756, -17.453], [-7.59, -7.436, -17.434], [-7.614, -12.758, -17.422], [-4.631, -7.417, -17.424], [-10.605, -12.768, -17.408], [-9.09, -10.109, -17.398], [-6.116, -10.102, -17.402], [-12.091, -10.109, -17.395], [-4.651, -12.769, -17.394], [-9.1, -6.534, -16.235], [-7.598, -3.857, -16.231], [-1.676, -3.842, -16.216], [-6.149, -1.171, -16.201], [-9.107, -1.173, -16.195], [-10.578, -9.19, -16.152], [-6.107, -6.487, -16.16], [-3.158, -1.142, -16.16], [-3.141, -6.506, -16.155], [-4.633, -3.842, -16.149], [-7.598, -9.185, -16.121], [-9.114, -11.885, -16.115], [-12.081, -11.89, -16.111], [-4.629, -9.192, -16.103], [-6.13, -11.865, -16.091], [-9.095, -2.957, -14.997], [-10.561, -5.589, -14.965], [-7.629, -5.611, -14.933], [-6.13, -2.948, -14.934], [-4.66, -0.291, -14.926], [-3.145, -2.956, -14.922], [-3.112, -8.26, -14.903], [-6.102, -8.252, -14.892], [-9.1, -8.246, -14.888], [-1.666, -0.281, -14.878], [-7.612, -10.977, -14.846], [-7.631, -0.309, -14.854], [-10.604, -10.943, -14.832], [-4.623, -10.971, -14.805], [-4.626, -5.608, -14.743], [-9.295, -1.547, -12.717], [-12.03, -12.032, -12.68], [-7.794, -12.81, -12.667], [-2.798, -4.575, -12.642], [-6.414, -4.645, -12.64], [-6.245, -9.827, -12.62], [-10.545, -9.06, -12.594], [-9.106, -6.424, -12.409], [-5.336, -1.716, -12.378], [-4.38, -7.387, -12.339], [-2.08, -2.391, -10.292], [-6.639, -6.268, -9.971], [-11.197, -11.156, -9.937], [-4.683, -2.134, -9.518], [-9.225, -6.629, -9.455], [-4.093, -6.847, -9.452], [-8.606, -11.126, -9.365], [-4.836, -11.222, -9.242], [-8.554, -2.25, -9.199], [-8.934, -9.0, -7.84], [-8.955, -4.402, -7.808], [-4.475, -9.053, -7.812], [-4.458, -4.409, -7.903], [-4.461, 0.106, -7.843], [-0.004, -0.016, -7.792], [-11.169, -8.936, -6.376], [-2.234, -4.468, -6.376], [-6.702, -8.936, -6.376], [-6.702, -4.468, -6.376], [-6.702, 0.0, -6.376], [-2.234, 0.0, -6.376], [-11.169, -11.169, -4.653], [-2.234, -6.702, -4.653], [-6.702, -11.169, -4.653], [-6.702, -6.702, -4.653], [-6.702, -2.234, -4.653], [-2.234, -2.234, -4.653], [-8.936, -11.169, -2.929], [-8.936, -6.702, -2.929], [-4.468, -11.169, -2.929], [-4.468, -6.702, -2.929], [-4.468, -2.234, -2.929], [-8.936, -2.234, -2.929], [-8.936, -8.936, -1.464], [-8.936, -4.468, -1.464], [-4.468, -8.936, -1.464], [-4.468, -4.468, -1.464], [-4.468, 0.0, -1.464], [0.0, 0.0, -1.464], [-11.169, -8.936, 0.0], [-2.234, -4.468, 0.0], [-6.702, -8.936, 0.0], [-6.702, -4.468, 0.0], [-6.702, 0.0, 0.0], [-2.234, 0.0, 0.0], [-11.169, -11.169, 1.724], [-2.234, -6.702, 1.724], [-6.702, -11.169, 1.724], [-6.702, -6.702, 1.724], [-6.702, -2.234, 1.724], [-2.234, -2.234, 1.724], [-8.936, -11.169, 3.447], [-8.936, -6.702, 3.447], [-4.468, -11.169, 3.447], [-4.468, -6.702, 3.447], [-4.468, -2.234, 3.447], [-8.936, -2.234, 3.447], [-8.936, -8.936, 4.912], [-8.936, -4.468, 4.912], [-4.468, -8.936, 4.912], [-4.468, -4.468, 4.912], [-4.468, 0.0, 4.912], [0.0, 0.0, 4.912], [-11.169, -8.936, 6.376], [-2.234, -4.468, 6.376], [-6.702, -8.936, 6.376], [-6.702, -4.468, 6.376], [-6.702, 0.0, 6.376], [-2.234, 0.0, 6.376], [-11.294, -11.181, 8.09], [-2.33, -6.666, 8.117], [-6.774, -11.184, 8.115], [-6.622, -6.666, 8.11], [-6.547, -2.247, 8.115], [-2.175, -2.256, 8.099], [-8.832, -2.705, 9.754], [-8.938, -6.498, 9.721], [-9.059, -11.371, 9.772], [-4.342, -1.868, 9.831], [-9.026, -8.929, 9.847], [-4.488, -6.614, 10.024], [-4.539, -11.239, 10.123], [-0.152, -0.33, 10.361], [-4.112, -4.173, 10.878], [-4.318, -5.767, 12.966], [-4.41, -11.233, 12.972], [-11.788, -8.798, 12.984], [-1.319, -0.912, 13.007], [-10.176, -5.548, 13.048], [-7.494, -11.158, 13.043], [-10.574, -13.03, 13.053], [-3.04, -3.307, 13.076], [-6.317, -3.282, 13.062], [-7.203, -7.61, 13.087], [-2.918, -6.799, 15.161], [-5.92, -12.21, 15.167], [-5.932, -1.458, 15.243], [-8.892, -12.183, 15.241], [-7.396, -9.486, 15.261], [-4.463, -4.119, 15.277], [-8.877, -6.792, 15.277], [-4.403, -9.52, 15.279], [-2.945, -1.495, 15.304], [-10.371, -9.484, 15.298], [-11.899, -12.186, 15.312], [-5.873, -6.79, 15.329], [-8.905, -1.495, 15.344], [-7.428, -4.126, 15.376], [-1.472, -4.128, 15.388], [-2.924, -8.595, 16.516], [-10.387, -11.278, 16.52], [-7.39, -11.286, 16.522], [-4.44, -0.55, 16.529], [-5.9, -8.578, 16.527], [-8.879, -8.582, 16.536], [-1.453, -0.567, 16.552], [-7.402, -0.547, 16.549], [-4.452, -11.264, 16.553], [-10.397, -5.907, 16.568], [-7.393, -5.932, 16.574], [-4.389, -5.896, 16.578], [-5.932, -3.244, 16.588], [-2.966, -3.225, 16.616], [-8.908, -3.23, 16.638], [-7.41, -13.039, 17.801], [-10.379, -7.681, 17.811], [-8.887, -10.375, 17.807], [-5.928, -10.362, 17.809], [-4.4, -7.692, 17.817], [-4.438, -13.034, 17.822], [-10.381, -13.04, 17.831], [-11.866, -10.371, 17.825], [-4.456, -2.305, 17.845], [-7.4, -7.703, 17.844], [-2.944, -5.008, 17.862], [-5.914, -5.019, 17.859], [-7.399, -2.303, 17.866], [-8.894, -5.028, 17.875], [-1.463, -2.311, 17.884], [-2.961, -1.386, 20.108], [-5.925, -1.391, 20.114], [-4.437, -4.082, 20.111], [-8.901, -1.385, 20.112], [-7.406, -4.089, 20.113], [-5.908, -6.782, 20.103], [-1.456, -4.09, 20.118], [-8.906, -6.788, 20.107], [-7.415, -9.464, 20.099], [-2.938, -6.785, 20.104], [-10.386, -9.451, 20.092], [-8.897, -12.122, 20.095], [-4.434, -9.452, 20.092], [-11.886, -12.12, 20.096], [-5.929, -12.126, 20.092], [-7.411, -13.041, 22.375], [-10.39, -13.038, 22.373], [-4.432, -2.32, 22.377], [-4.433, -13.04, 22.374], [-7.412, -2.32, 22.376], [-5.92, -5.006, 22.373], [-1.454, -2.319, 22.372], [-8.899, -5.005, 22.372], [-7.408, -7.688, 22.371], [-2.942, -5.005, 22.373], [-10.388, -7.688, 22.376], [-8.9, -10.365, 22.373], [-4.429, -7.688, 22.374], [-11.877, -10.364, 22.371], [-5.92, -10.365, 22.371], [-4.431, -0.544, 23.646], [-7.409, -0.545, 23.647], [-5.919, -3.229, 23.646], [-1.452, -0.546, 23.647], [-8.899, -3.228, 23.647], [-7.407, -5.914, 23.646], [-2.939, -3.229, 23.647], [-10.386, -5.913, 23.648], [-8.895, -8.594, 23.648], [-4.428, -5.914, 23.647], [-2.939, -8.594, 23.65], [-10.387, -11.27, 23.649], [-5.917, -8.595, 23.647], [-4.429, -11.27, 23.648], [-7.408, -11.27, 23.647], [-2.943, -1.449, 24.923], [-5.921, -1.448, 24.923], [-4.43, -4.136, 24.919], [-8.899, -1.449, 24.927], [-7.409, -4.135, 24.92], [-5.918, -6.82, 24.922], [-1.451, -4.136, 24.926], [-8.896, -6.819, 24.924], [-7.407, -9.497, 24.928], [-2.939, -6.819, 24.927], [-10.386, -9.497, 24.929], [-8.899, -12.173, 24.928], [-4.429, -9.498, 24.927], [-11.877, -12.173, 24.929], [-5.92, -12.172, 24.925], [-7.415, -13.082, 27.2], [-10.394, -13.088, 27.205], [-4.446, -2.38, 27.185], [-4.442, -13.074, 27.204], [-7.403, -2.376, 27.185], [-5.921, -5.082, 27.183], [-1.467, -2.37, 27.18], [-8.89, -5.075, 27.188], [-7.401, -7.751, 27.201], [-2.956, -5.073, 27.186], [-10.382, -7.752, 27.205], [-8.899, -10.41, 27.21], [-4.441, -7.759, 27.202], [-11.879, -10.41, 27.216], [-5.922, -10.421, 27.212]]}, "structure_relaxed_in_r2scan": {"lattice_angstrom": [[-8.936, 0.0, 0.0], [-4.468, -13.403, 0.0], [-1.285, 0.622, 46.845]], "species": ["Ta", "Ta", "Ta", "Ta", "Ta", "Ta", "Ta", "Ta", "Ta", "Ta", "Ta", "Ta", "Ta", "Ta", "Ta", "C", "C", "C", "C", "C", "C", "C", "C", "C", "C", "C", "C", "C", "C", "C", "Ta", "Ta", "Ta", "Ta", "Ta", "Ta", "Ta", "Ta", "Ta", "Ta", "Ta", "Ta", "Ta", "Ta", "Ta", "Te", "Te", "Te", "Te", "Te", "Te", "Te", "Cd", "Cd", "Cd", "Cd", "Cd", "Cd", "Te", "Te", "Te", "Te", "Te", "Te", "Zn", "Zn", "Zn", "Zn", "Zn", "Zn", "Te", "Te", "Te", "Te", "Te", "Te", "Cd", "Cd", "Cd", "Cd", "Cd", "Cd", "Te", "Te", "Te", "Te", "Te", "Te", "Zn", "Zn", "Zn", "Zn", "Zn", "Zn", "Te", "Te", "Te", "Te", "Te", "Te", "Cd", "Cd", "Cd", "Cd", "Cd", "Cd", "Te", "Te", "Te", "Te", "Te", "Te", "Zn", "Zn", "Zn", "Zn", "Zn", "Zn", "Te", "Te", "Te", "Te", "Te", "Te", "Cd", "Cd", "Cd", "Cd", "Cd", "Cd", "Te", "Te", "Te", "Te", "Zn", "Te", "Te", "Zn", "Zn", "Zn", "Zn", "Te", "Te", "Te", "Te", "Te", "Zn", "Te", "Te", "Ta", "Ta", "Ta", "Ta", "Ta", "Ta", "Ta", "Ta", "Ta", "Ta", "Ta", "Ta", "Ta", "Ta", "Ta", "C", "C", "C", "C", "C", "C", "C", "C", "C", "C", "C", "C", "C", "C", "C", "Ta", "Ta", "Ta", "Ta", "Ta", "Ta", "Ta", "Ta", "Ta", "Ta", "Ta", "Ta", "Ta", "Ta", "Ta", "Al", "Al", "Al", "Al", "Al", "Al", "Al", "Al", "Al", "Al", "Al", "Al", "Al", "Al", "Al", "Ta", "Ta", "Ta", "Ta", "Ta", "Ta", "Ta", "Ta", "Ta", "Ta", "Ta", "Ta", "Ta", "Ta", "Ta", "C", "C", "C", "C", "C", "C", "C", "C", "C", "C", "C", "C", "C", "C", "C", "Ta", "Ta", "Ta", "Ta", "Ta", "Ta", "Ta", "Ta", "Ta", "Ta", "Ta", "Ta", "Ta", "Ta", "Ta", "Al", "Al", "Al", "Al", "Al", "Al", "Al", "Al", "Al", "Al", "Al", "Al", "Al", "Al", "Al"], "cartesian_positions_angstrom": [[-9.101, -4.762, -17.495], [-7.617, -2.076, -17.475], [-1.676, -2.061, -17.474], [-10.591, -7.447, -17.466], [-4.65, -2.066, -17.467], [-3.167, -4.767, -17.475], [-6.12, -4.767, -17.464], [-7.598, -7.441, -17.45], [-7.617, -12.773, -17.428], [-4.632, -7.427, -17.43], [-10.608, -12.784, -17.402], [-9.09, -10.118, -17.398], [-6.118, -10.11, -17.417], [-12.087, -10.113, -17.404], [-4.643, -12.783, -17.399], [-9.098, -6.538, -16.232], [-7.61, -3.858, -16.223], [-1.674, -3.854, -16.232], [-6.147, -1.184, -16.18], [-9.099, -1.186, -16.192], [-10.574, -9.201, -16.155], [-6.112, -6.508, -16.157], [-3.157, -1.166, -16.176], [-3.138, -6.525, -16.166], [-4.644, -3.854, -16.196], [-7.611, -9.202, -16.129], [-9.114, -11.898, -16.113], [-12.072, -11.895, -16.111], [-4.627, -9.216, -16.108], [-6.127, -11.89, -16.116], [-9.109, -2.958, -15.022], [-10.563, -5.601, -14.993], [-7.628, -5.625, -14.952], [-6.129, -2.972, -14.949], [-4.649, -0.311, -14.948], [-3.167, -2.994, -14.989], [-3.099, -8.292, -14.932], [-6.118, -8.288, -14.937], [-9.11, -8.248, -14.895], [-1.663, -0.305, -14.92], [-7.596, -11.001, -14.874], [-7.622, -0.32, -14.814], [-10.602, -10.946, -14.828], [-4.613, -11.0, -14.844], [-4.617, -5.616, -14.813], [-9.243, -1.577, -12.711], [-11.996, -12.022, -12.676], [-7.753, -12.838, -12.692], [-2.777, -4.516, -12.663], [-6.413, -4.665, -12.646], [-6.232, -9.77, -12.638], [-10.531, -9.02, -12.582], [-9.11, -6.371, -12.491], [-5.423, -1.65, -12.444], [-4.313, -7.328, -12.403], [-2.086, -2.268, -10.36], [-6.647, -6.286, -9.984], [-11.211, -11.115, -9.96], [-4.692, -2.134, -9.526], [-9.242, -6.639, -9.449], [-4.083, -6.823, -9.436], [-8.611, -11.134, -9.359], [-4.856, -11.205, -9.242], [-8.562, -2.248, -9.188], [-8.936, -9.005, -7.847], [-8.959, -4.412, -7.819], [-4.482, -9.039, -7.819], [-4.456, -4.387, -7.905], [-4.466, 0.098, -7.854], [-0.004, -0.003, -7.803], [-11.169, -8.936, -6.376], [-2.234, -4.468, -6.376], [-6.702, -8.936, -6.376], [-6.702, -4.468, -6.376], [-6.702, 0.0, -6.376], [-2.234, 0.0, -6.376], [-11.169, -11.169, -4.653], [-2.234, -6.702, -4.653], [-6.702, -11.169, -4.653], [-6.702, -6.702, -4.653], [-6.702, -2.234, -4.653], [-2.234, -2.234, -4.653], [-8.936, -11.169, -2.929], [-8.936, -6.702, -2.929], [-4.468, -11.169, -2.929], [-4.468, -6.702, -2.929], [-4.468, -2.234, -2.929], [-8.936, -2.234, -2.929], [-8.936, -8.936, -1.464], [-8.936, -4.468, -1.464], [-4.468, -8.936, -1.464], [-4.468, -4.468, -1.464], [-4.468, 0.0, -1.464], [0.0, 0.0, -1.464], [-11.169, -8.936, 0.0], [-2.234, -4.468, 0.0], [-6.702, -8.936, 0.0], [-6.702, -4.468, 0.0], [-6.702, 0.0, 0.0], [-2.234, 0.0, 0.0], [-11.169, -11.169, 1.724], [-2.234, -6.702, 1.724], [-6.702, -11.169, 1.724], [-6.702, -6.702, 1.724], [-6.702, -2.234, 1.724], [-2.234, -2.234, 1.724], [-8.936, -11.169, 3.447], [-8.936, -6.702, 3.447], [-4.468, -11.169, 3.447], [-4.468, -6.702, 3.447], [-4.468, -2.234, 3.447], [-8.936, -2.234, 3.447], [-8.936, -8.936, 4.912], [-8.936, -4.468, 4.912], [-4.468, -8.936, 4.912], [-4.468, -4.468, 4.912], [-4.468, 0.0, 4.912], [0.0, 0.0, 4.912], [-11.169, -8.936, 6.376], [-2.234, -4.468, 6.376], [-6.702, -8.936, 6.376], [-6.702, -4.468, 6.376], [-6.702, 0.0, 6.376], [-2.234, 0.0, 6.376], [-11.303, -11.187, 8.103], [-2.345, -6.665, 8.142], [-6.789, -11.183, 8.12], [-6.618, -6.665, 8.122], [-6.557, -2.247, 8.124], [-2.175, -2.254, 8.108], [-8.832, -2.652, 9.757], [-8.937, -6.487, 9.718], [-9.064, -11.375, 9.786], [-4.352, -1.88, 9.812], [-9.02, -8.923, 9.878], [-4.501, -6.585, 10.034], [-4.548, -11.208, 10.114], [-0.216, -0.294, 10.442], [-4.005, -4.155, 10.948], [-4.282, -5.77, 12.998], [-4.347, -11.241, 13.017], [-11.8, -8.808, 13.017], [-1.346, -0.95, 13.017], [-10.18, -5.566, 13.083], [-7.481, -11.139, 13.08], [-10.541, -13.057, 13.104], [-3.009, -3.31, 13.102], [-6.364, -3.271, 13.101], [-7.228, -7.629, 13.145], [-2.924, -6.808, 15.211], [-5.918, -12.202, 15.173], [-5.919, -1.447, 15.298], [-8.907, -12.176, 15.313], [-7.398, -9.487, 15.312], [-4.432, -4.113, 15.33], [-8.883, -6.791, 15.35], [-4.402, -9.517, 15.327], [-2.941, -1.504, 15.344], [-10.397, -9.482, 15.355], [-11.912, -12.189, 15.351], [-5.863, -6.781, 15.367], [-8.912, -1.492, 15.384], [-7.423, -4.112, 15.419], [-1.457, -4.132, 15.417], [-2.926, -8.604, 16.565], [-10.396, -11.275, 16.559], [-7.387, -11.292, 16.539], [-4.425, -0.55, 16.562], [-5.897, -8.587, 16.558], [-8.884, -8.589, 16.574], [-1.449, -0.569, 16.566], [-7.406, -0.555, 16.577], [-4.456, -11.273, 16.575], [-10.396, -5.907, 16.598], [-7.387, -5.923, 16.598], [-4.391, -5.902, 16.601], [-5.923, -3.245, 16.604], [-2.952, -3.232, 16.642], [-8.904, -3.234, 16.668], [-7.397, -13.052, 17.827], [-10.374, -7.7, 17.843], [-8.885, -10.384, 17.843], [-5.926, -10.374, 17.839], [-4.406, -7.696, 17.842], [-4.435, -13.05, 17.849], [-10.378, -13.058, 17.856], [-11.872, -10.389, 17.859], [-4.441, -2.317, 17.876], [-7.386, -7.704, 17.858], [-2.937, -5.019, 17.884], [-5.905, -5.019, 17.888], [-7.392, -2.316, 17.886], [-8.882, -5.031, 17.901], [-1.462, -2.327, 17.904], [-2.958, -1.38, 20.116], [-5.916, -1.386, 20.123], [-4.427, -4.062, 20.12], [-8.892, -1.379, 20.116], [-7.396, -4.081, 20.122], [-5.901, -6.771, 20.113], [-1.448, -4.085, 20.125], [-8.895, -6.782, 20.114], [-7.406, -9.449, 20.103], [-2.936, -6.777, 20.113], [-10.381, -9.446, 20.101], [-8.891, -12.119, 20.102], [-4.433, -9.438, 20.099], [-11.883, -12.125, 20.105], [-5.924, -12.122, 20.101], [-7.403, -13.049, 22.358], [-10.38, -13.05, 22.356], [-4.423, -2.328, 22.359], [-4.425, -13.051, 22.355], [-7.403, -2.33, 22.355], [-5.91, -5.019, 22.354], [-1.446, -2.33, 22.351], [-8.889, -5.02, 22.353], [-7.4, -7.703, 22.352], [-2.934, -5.02, 22.354], [-10.379, -7.704, 22.356], [-8.891, -10.376, 22.355], [-4.419, -7.702, 22.357], [-11.869, -10.379, 22.351], [-5.91, -10.378, 22.353], [-4.431, -0.543, 23.625], [-7.408, -0.544, 23.623], [-5.918, -3.229, 23.618], [-1.451, -0.546, 23.622], [-8.898, -3.228, 23.617], [-7.405, -5.918, 23.618], [-2.94, -3.23, 23.62], [-10.385, -5.916, 23.619], [-8.894, -8.597, 23.626], [-4.427, -5.917, 23.622], [-2.938, -8.598, 23.626], [-10.386, -11.271, 23.626], [-5.916, -8.598, 23.624], [-4.427, -11.272, 23.625], [-7.407, -11.27, 23.626], [-2.947, -1.44, 24.891], [-5.926, -1.442, 24.89], [-4.436, -4.127, 24.886], [-8.904, -1.443, 24.89], [-7.413, -4.13, 24.882], [-5.921, -6.814, 24.892], [-1.455, -4.13, 24.886], [-8.9, -6.813, 24.888], [-7.409, -9.49, 24.9], [-2.943, -6.812, 24.894], [-10.392, -9.492, 24.899], [-8.902, -12.164, 24.899], [-4.433, -9.492, 24.898], [-11.881, -12.166, 24.898], [-5.923, -12.164, 24.898], [-7.404, -13.089, 27.148], [-10.392, -13.098, 27.152], [-4.442, -2.383, 27.129], [-4.436, -13.088, 27.15], [-7.409, -2.397, 27.133], [-5.922, -5.081, 27.13], [-1.458, -2.384, 27.126], [-8.895, -5.068, 27.128], [-7.4, -7.75, 27.148], [-2.94, -5.069, 27.123], [-10.378, -7.76, 27.15], [-8.896, -10.413, 27.159], [-4.435, -7.761, 27.147], [-11.87, -10.419, 27.166], [-5.917, -10.431, 27.164]]}}, {"contact_face": "(0001)", "contact_strains_percent": [6.5, -2.0], "area_angstrom2": 119.8, "formula": "C56Al42Cd24Ta112Te56Zn24", "electron_barrier_eV": 0.33, "hole_barrier_eV": 1.15, "interface_energy_J_per_m2": 0.74, "depth_of_the_deepest_atom_whose_bonding_differs_from_the_bulks_angstrom": 3.6, "k_mesh": [4, 2, 1], "largest_force_eV_per_angstrom": 0.102, "relaxation_settled": true, "thickest_mixed_layer_angstrom": 0.0, "contact_atoms": 210, "contact_atoms_over_3.6_angstrom_from_the_semiconductors": 174, "structure_from_the_learned_potential": {"lattice_angstrom": [[4.468, 4.468, 0.0], [-13.403, 13.403, 0.0], [-4.806, 3.181, 52.763]], "species": ["Ta", "Ta", "Ta", "Ta", "Ta", "Ta", "Ta", "Ta", "Ta", "Ta", "Ta", "Ta", "Ta", "Ta", "C", "C", "C", "C", "C", "C", "C", "C", "C", "C", "C", "C", "C", "C", "Ta", "Ta", "Ta", "Ta", "Ta", "Ta", "Ta", "Ta", "Ta", "Ta", "Ta", "Ta", "Ta", "Ta", "Te", "Te", "Te", "Te", "Te", "Te", "Te", "Cd", "Cd", "Cd", "Cd", "Cd", "Cd", "Te", "Te", "Te", "Te", "Te", "Te", "Zn", "Zn", "Zn", "Zn", "Zn", "Zn", "Te", "Te", "Te", "Te", "Te", "Te", "Cd", "Cd", "Cd", "Cd", "Cd", "Cd", "Te", "Te", "Te", "Te", "Te", "Te", "Zn", "Zn", "Zn", "Zn", "Zn", "Zn", "Te", "Te", "Te", "Te", "Te", "Te", "Cd", "Cd", "Cd", "Cd", "Cd", "Cd", "Te", "Te", "Te", "Te", "Te", "Te", "Zn", "Zn", "Zn", "Zn", "Zn", "Zn", "Te", "Te", "Te", "Te", "Te", "Te", "Cd", "Cd", "Cd", "Cd", "Cd", "Cd", "Te", "Te", "Te", "Te", "Te", "Te", "Zn", "Zn", "Zn", "Te", "Te", "Te", "Zn", "Zn", "Te", "Zn", "Te", "Te", "Te", "Ta", "Ta", "Ta", "Ta", "Ta", "Ta", "Ta", "Ta", "Ta", "Ta", "Ta", "Ta", "Ta", "Ta", "C", "C", "C", "C", "C", "C", "C", "C", "C", "C", "C", "C", "C", "C", "Ta", "Ta", "Ta", "Ta", "Ta", "Ta", "Ta", "Ta", "Ta", "Ta", "Ta", "Ta", "Ta", "Ta", "Al", "Al", "Al", "Al", "Al", "Al", "Al", "Al", "Al", "Al", "Al", "Al", "Al", "Al", "Ta", "Ta", "Ta", "Ta", "Ta", "Ta", "Ta", "Ta", "Ta", "Ta", "Ta", "Ta", "Ta", "Ta", "C", "C", "C", "C", "C", "C", "C", "C", "C", "C", "C", "C", "C", "C", "Ta", "Ta", "Ta", "Ta", "Ta", "Ta", "Ta", "Ta", "Ta", "Ta", "Ta", "Ta", "Ta", "Ta", "Al", "Al", "Al", "Al", "Al", "Al", "Al", "Al", "Al", "Al", "Al", "Al", "Al", "Al", "Ta", "Ta", "Ta", "Ta", "Ta", "Ta", "Ta", "Ta", "Ta", "Ta", "Ta", "Ta", "Ta", "Ta", "C", "C", "C", "C", "C", "C", "C", "C", "C", "C", "C", "C", "C", "C", "Ta", "Ta", "Ta", "Ta", "Ta", "Ta", "Ta", "Ta", "Ta", "Ta", "Ta", "Ta", "Ta", "Ta", "Al", "Al", "Al", "Al", "Al", "Al", "Al", "Al", "Al", "Al", "Al", "Al", "Al", "Al"], "cartesian_positions_angstrom": [[-5.907, 11.217, -17.255], [-8.152, 8.976, -17.254], [-4.625, 4.851, -17.227], [-1.747, 3.887, -17.227], [-8.798, 12.19, -17.224], [-6.56, 14.426, -17.222], [-5.254, 8.017, -17.23], [-3.006, 10.245, -17.228], [-2.397, 7.079, -17.218], [3.362, 5.166, -17.207], [0.49, 6.108, -17.208], [-11.635, 13.116, -17.2], [1.123, 2.928, -17.198], [-9.393, 15.363, -17.169], [-7.626, 10.767, -16.068], [1.647, 4.722, -16.017], [-4.74, 9.789, -16.036], [-6.971, 7.562, -16.032], [-5.394, 13.004, -16.024], [1.014, 7.922, -15.99], [-1.235, 5.659, -15.985], [-4.125, 6.66, -15.992], [-0.604, 2.521, -15.983], [-1.87, 8.869, -15.982], [-8.869, 17.171, -15.96], [-11.13, 14.909, -15.96], [-10.494, 11.727, -15.953], [-8.242, 13.963, -15.952], [-0.708, 7.477, -14.836], [-2.959, 5.257, -14.828], [-7.11, 12.541, -14.833], [-9.329, 10.329, -14.832], [2.796, 3.34, -14.821], [-4.219, 11.572, -14.839], [-6.474, 9.371, -14.836], [0.548, 1.104, -14.802], [-9.977, 13.531, -14.741], [2.163, 6.514, -14.734], [-0.044, 4.302, -14.718], [-3.574, 8.453, -14.686], [-5.815, 6.198, -14.682], [-7.724, 15.763, -14.652], [-7.169, 7.762, -12.636], [-1.891, 3.968, -12.61], [-4.928, 9.97, -12.624], [-6.422, 14.084, -12.603], [1.817, 4.64, -12.563], [-11.778, 13.3, -12.52], [-1.571, 8.64, -12.508], [-8.292, 11.489, -12.334], [-9.599, 15.456, -12.298], [-3.888, 6.574, -12.269], [-11.209, 11.38, -10.1], [2.218, 6.62, -10.183], [-2.283, 10.975, -9.903], [-8.604, 11.238, -9.433], [-4.137, 6.656, -9.39], [-9.324, 15.654, -9.403], [0.305, 2.234, -9.376], [-0.326, 6.625, -9.347], [-4.843, 11.199, -9.216], [-4.443, 13.375, -7.801], [-8.935, 13.452, -7.855], [0.038, 8.755, -7.839], [-4.453, 8.969, -7.813], [-0.033, 0.14, -7.829], [-0.001, 4.429, -7.859], [-6.702, 13.403, -6.376], [-11.169, 13.403, -6.376], [-2.234, 8.936, -6.376], [-6.702, 8.936, -6.376], [2.234, 4.468, -6.376], [-2.234, 4.468, -6.376], [-6.702, 11.169, -4.653], [-11.169, 11.169, -4.653], [-2.234, 6.702, -4.653], [-6.702, 6.702, -4.653], [-11.169, 15.637, -4.653], [2.234, 6.702, -4.653], [-4.468, 11.169, -2.929], [-8.936, 11.169, -2.929], [0.0, 6.702, -2.929], [-4.468, 6.702, -2.929], [-8.936, 15.637, -2.929], [0.0, 2.234, -2.929], [-4.468, 13.403, -1.464], [-8.936, 13.403, -1.464], [0.0, 8.936, -1.464], [-4.468, 8.936, -1.464], [0.0, 0.0, -1.464], [0.0, 4.468, -1.464], [-6.702, 13.403, 0.0], [-11.169, 13.403, 0.0], [-2.234, 8.936, 0.0], [-6.702, 8.936, 0.0], [2.234, 4.468, 0.0], [-2.234, 4.468, 0.0], [-6.702, 11.169, 1.724], [-11.169, 11.169, 1.724], [-2.234, 6.702, 1.724], [-6.702, 6.702, 1.724], [-11.169, 15.637, 1.724], [2.234, 6.702, 1.724], [-4.468, 11.169, 3.447], [-8.936, 11.169, 3.447], [0.0, 6.702, 3.447], [-4.468, 6.702, 3.447], [-8.936, 15.637, 3.447], [0.0, 2.234, 3.447], [-4.468, 13.403, 4.912], [-8.936, 13.403, 4.912], [0.0, 8.936, 4.912], [-4.468, 8.936, 4.912], [0.0, 0.0, 4.912], [0.0, 4.468, 4.912], [-6.702, 13.403, 6.376], [-11.169, 13.403, 6.376], [-2.234, 8.936, 6.376], [-6.702, 8.936, 6.376], [2.234, 4.468, 6.376], [-2.234, 4.468, 6.376], [-6.761, 11.138, 8.1], [-11.11, 11.173, 8.086], [-2.208, 6.699, 8.068], [-6.61, 6.692, 8.062], [-11.122, 15.655, 8.194], [2.212, 6.691, 8.067], [-4.47, 11.479, 9.652], [0.033, 6.904, 9.762], [-4.414, 6.54, 9.817], [-8.781, 15.875, 9.978], [-0.054, 2.075, 9.961], [-9.06, 10.973, 10.044], [-4.403, 9.015, 9.986], [-0.162, 4.551, 10.577], [-8.766, 13.418, 10.746], [1.915, 4.327, 12.707], [-10.669, 14.11, 12.742], [-2.23, 4.586, 12.728], [-8.491, 16.429, 12.749], [-0.28, 1.872, 12.732], [-6.848, 12.408, 12.778], [-9.728, 10.713, 12.812], [-6.845, 7.193, 12.814], [-1.348, 8.141, 12.813], [-4.589, 9.32, 12.854], [1.516, 2.349, 14.829], [-2.644, 9.684, 14.888], [-11.25, 12.48, 14.926], [3.754, 4.576, 14.912], [-4.176, 4.26, 14.928], [-1.975, 6.446, 14.931], [-5.56, 10.765, 14.965], [-9.03, 14.783, 14.984], [-4.918, 7.484, 14.969], [0.886, 5.536, 14.993], [-1.347, 3.294, 15.002], [-7.803, 8.496, 15.026], [-8.368, 11.598, 15.042], [-6.139, 13.866, 15.049], [-12.387, 13.936, 16.104], [-10.176, 16.176, 16.119], [-3.147, 7.882, 16.11], [-5.384, 5.639, 16.119], [-3.809, 11.119, 16.143], [-6.044, 8.884, 16.148], [0.386, 3.746, 16.144], [-9.555, 12.995, 16.182], [2.59, 5.951, 16.156], [-0.284, 6.956, 16.154], [-7.324, 15.23, 16.232], [-2.494, 4.684, 16.213], [-6.686, 12.094, 16.285], [-8.923, 9.856, 16.301], [-0.139, 1.927, 17.351], [-4.3, 9.303, 17.354], [-3.676, 6.103, 17.351], [-1.451, 8.344, 17.358], [-10.723, 14.402, 17.379], [-8.478, 16.651, 17.387], [-6.548, 7.035, 17.374], [2.097, 4.146, 17.381], [1.436, 7.371, 17.388], [-0.786, 5.137, 17.392], [-7.162, 10.263, 17.432], [-7.862, 13.462, 17.451], [-4.946, 12.491, 17.448], [-10.09, 11.246, 17.461], [1.546, 2.406, 19.604], [3.794, 4.662, 19.605], [0.932, 5.589, 19.598], [-1.957, 6.558, 19.586], [-1.299, 3.35, 19.592], [-4.19, 4.331, 19.587], [-2.588, 9.747, 19.591], [-5.431, 10.68, 19.617], [-4.813, 7.516, 19.586], [-7.662, 8.458, 19.614], [-6.113, 13.904, 19.629], [-9.01, 14.903, 19.618], [-8.336, 11.669, 19.631], [-11.245, 12.678, 19.62], [-10.704, 14.411, 21.828], [-8.472, 16.644, 21.826], [2.065, 4.191, 21.819], [-0.806, 5.146, 21.806], [-0.169, 1.958, 21.822], [1.428, 7.38, 21.806], [-1.442, 8.335, 21.804], [-4.31, 9.29, 21.816], [-3.676, 6.102, 21.807], [-6.544, 7.058, 21.812], [-4.952, 12.487, 21.812], [-7.834, 13.452, 21.817], [-7.186, 10.253, 21.817], [-10.068, 11.219, 21.813], [-10.183, 16.201, 23.047], [-12.417, 13.967, 23.047], [2.582, 5.986, 23.038], [-0.287, 6.94, 23.029], [0.349, 3.753, 23.038], [-2.52, 4.706, 23.03], [-5.39, 5.66, 23.031], [-3.794, 11.088, 23.032], [-3.155, 7.894, 23.031], [-6.028, 8.853, 23.034], [-8.905, 9.816, 23.033], [-7.311, 15.243, 23.041], [-6.67, 12.05, 23.034], [-9.545, 13.008, 23.042], [1.503, 2.363, 24.268], [3.737, 4.597, 24.268], [0.866, 5.552, 24.26], [-2.002, 6.505, 24.255], [-1.368, 3.318, 24.26], [-4.236, 4.271, 24.255], [-2.638, 9.695, 24.256], [-5.512, 10.654, 24.257], [-4.873, 7.46, 24.256], [-7.746, 8.42, 24.257], [-6.152, 13.848, 24.259], [-9.026, 14.807, 24.266], [-8.386, 11.614, 24.26], [-11.26, 12.573, 24.266], [-10.754, 14.341, 26.477], [-8.52, 16.575, 26.477], [2.009, 4.132, 26.476], [-0.862, 5.086, 26.473], [-0.225, 1.897, 26.476], [1.372, 7.321, 26.473], [-1.496, 8.274, 26.471], [-4.366, 9.229, 26.471], [-3.73, 6.04, 26.471], [-6.6, 6.996, 26.471], [-5.005, 12.422, 26.471], [-7.879, 13.381, 26.473], [-7.239, 10.187, 26.471], [-10.113, 11.147, 26.473], [1.5, 2.354, 28.684], [3.734, 4.588, 28.685], [0.862, 5.546, 28.682], [-2.009, 6.503, 28.682], [-1.372, 3.312, 28.682], [-4.243, 4.269, 28.683], [-2.644, 9.692, 28.683], [-5.515, 10.647, 28.681], [-4.878, 7.457, 28.683], [-7.749, 8.413, 28.682], [-6.156, 13.84, 28.68], [-9.031, 14.799, 28.683], [-8.39, 11.606, 28.68], [-11.264, 12.565, 28.684], [-10.186, 16.196, 29.905], [-12.42, 13.962, 29.905], [2.58, 5.984, 29.902], [-0.29, 6.942, 29.902], [0.346, 3.751, 29.902], [-2.525, 4.707, 29.902], [-5.395, 5.663, 29.906], [-3.797, 11.086, 29.903], [-3.16, 7.897, 29.905], [-6.032, 8.851, 29.903], [-8.904, 9.809, 29.9], [-7.312, 15.237, 29.903], [-6.669, 12.043, 29.898], [-9.546, 13.003, 29.902], [-10.706, 14.398, 31.13], [-8.472, 16.632, 31.129], [2.059, 4.19, 31.128], [-0.81, 5.146, 31.123], [-0.175, 1.957, 31.128], [1.424, 7.379, 31.126], [-1.445, 8.333, 31.13], [-4.317, 9.29, 31.128], [-3.678, 6.1, 31.128], [-6.551, 7.057, 31.133], [-4.954, 12.48, 31.124], [-7.827, 13.436, 31.118], [-7.187, 10.248, 31.122], [-10.062, 11.203, 31.121], [1.53, 2.428, 33.338], [3.768, 4.665, 33.335], [0.896, 5.613, 33.346], [-1.949, 6.551, 33.353], [-1.326, 3.395, 33.344], [-4.186, 4.324, 33.349], [-2.593, 9.736, 33.345], [-5.468, 10.71, 33.342], [-4.816, 7.514, 33.344], [-7.705, 8.494, 33.34], [-6.1, 13.889, 33.331], [-8.969, 14.832, 33.326], [-8.331, 11.653, 33.333], [-11.21, 12.607, 33.326]]}, "structure_relaxed_in_r2scan": {"lattice_angstrom": [[4.468, 4.468, 0.0], [-13.403, 13.403, 0.0], [-4.805, 3.174, 52.737]], "species": ["Ta", "Ta", "Ta", "Ta", "Ta", "Ta", "Ta", "Ta", "Ta", "Ta", "Ta", "Ta", "Ta", "Ta", "C", "C", "C", "C", "C", "C", "C", "C", "C", "C", "C", "C", "C", "C", "Ta", "Ta", "Ta", "Ta", "Ta", "Ta", "Ta", "Ta", "Ta", "Ta", "Ta", "Ta", "Ta", "Ta", "Te", "Te", "Te", "Te", "Te", "Te", "Te", "Cd", "Cd", "Cd", "Cd", "Cd", "Cd", "Te", "Te", "Te", "Te", "Te", "Te", "Zn", "Zn", "Zn", "Zn", "Zn", "Zn", "Te", "Te", "Te", "Te", "Te", "Te", "Cd", "Cd", "Cd", "Cd", "Cd", "Cd", "Te", "Te", "Te", "Te", "Te", "Te", "Zn", "Zn", "Zn", "Zn", "Zn", "Zn", "Te", "Te", "Te", "Te", "Te", "Te", "Cd", "Cd", "Cd", "Cd", "Cd", "Cd", "Te", "Te", "Te", "Te", "Te", "Te", "Zn", "Zn", "Zn", "Zn", "Zn", "Zn", "Te", "Te", "Te", "Te", "Te", "Te", "Cd", "Cd", "Cd", "Cd", "Cd", "Cd", "Te", "Te", "Te", "Te", "Te", "Te", "Zn", "Zn", "Zn", "Te", "Te", "Te", "Zn", "Zn", "Te", "Zn", "Te", "Te", "Te", "Ta", "Ta", "Ta", "Ta", "Ta", "Ta", "Ta", "Ta", "Ta", "Ta", "Ta", "Ta", "Ta", "Ta", "C", "C", "C", "C", "C", "C", "C", "C", "C", "C", "C", "C", "C", "C", "Ta", "Ta", "Ta", "Ta", "Ta", "Ta", "Ta", "Ta", "Ta", "Ta", "Ta", "Ta", "Ta", "Ta", "Al", "Al", "Al", "Al", "Al", "Al", "Al", "Al", "Al", "Al", "Al", "Al", "Al", "Al", "Ta", "Ta", "Ta", "Ta", "Ta", "Ta", "Ta", "Ta", "Ta", "Ta", "Ta", "Ta", "Ta", "Ta", "C", "C", "C", "C", "C", "C", "C", "C", "C", "C", "C", "C", "C", "C", "Ta", "Ta", "Ta", "Ta", "Ta", "Ta", "Ta", "Ta", "Ta", "Ta", "Ta", "Ta", "Ta", "Ta", "Al", "Al", "Al", "Al", "Al", "Al", "Al", "Al", "Al", "Al", "Al", "Al", "Al", "Al", "Ta", "Ta", "Ta", "Ta", "Ta", "Ta", "Ta", "Ta", "Ta", "Ta", "Ta", "Ta", "Ta", "Ta", "C", "C", "C", "C", "C", "C", "C", "C", "C", "C", "C", "C", "C", "C", "Ta", "Ta", "Ta", "Ta", "Ta", "Ta", "Ta", "Ta", "Ta", "Ta", "Ta", "Ta", "Ta", "Ta", "Al", "Al", "Al", "Al", "Al", "Al", "Al", "Al", "Al", "Al", "Al", "Al", "Al", "Al"], "cartesian_positions_angstrom": [[-5.906, 11.209, -17.251], [-8.151, 8.979, -17.238], [-4.625, 4.846, -17.223], [-1.737, 3.898, -17.213], [-8.798, 12.19, -17.237], [-6.545, 14.422, -17.197], [-5.251, 8.019, -17.23], [-2.998, 10.247, -17.228], [-2.395, 7.083, -17.223], [3.368, 5.187, -17.228], [0.512, 6.132, -17.205], [-11.634, 13.135, -17.2], [1.133, 2.937, -17.224], [-9.368, 15.391, -17.158], [-7.622, 10.772, -16.058], [1.651, 4.745, -16.026], [-4.736, 9.788, -16.025], [-6.965, 7.558, -16.02], [-5.387, 13.0, -15.993], [1.013, 7.942, -15.968], [-1.223, 5.693, -15.989], [-4.119, 6.666, -15.99], [-0.604, 2.538, -15.978], [-1.87, 8.876, -15.988], [-8.874, 17.214, -15.951], [-11.123, 14.954, -15.98], [-10.488, 11.749, -15.949], [-8.242, 13.963, -15.953], [-0.716, 7.488, -14.841], [-2.954, 5.285, -14.852], [-7.122, 12.546, -14.851], [-9.327, 10.355, -14.836], [2.781, 3.398, -14.826], [-4.22, 11.567, -14.848], [-6.483, 9.379, -14.817], [0.561, 1.149, -14.845], [-10.001, 13.577, -14.777], [2.155, 6.522, -14.717], [-0.046, 4.316, -14.752], [-3.576, 8.448, -14.69], [-5.804, 6.204, -14.676], [-7.73, 15.779, -14.676], [-7.148, 7.757, -12.668], [-1.912, 3.992, -12.626], [-4.918, 9.977, -12.654], [-6.424, 14.07, -12.6], [1.762, 4.614, -12.546], [-11.799, 13.293, -12.543], [-1.567, 8.621, -12.47], [-8.201, 11.392, -12.374], [-9.615, 15.425, -12.36], [-3.88, 6.584, -12.316], [-11.218, 11.425, -10.134], [2.213, 6.581, -10.307], [-2.292, 10.91, -10.01], [-8.615, 11.222, -9.439], [-4.154, 6.651, -9.379], [-9.332, 15.649, -9.406], [0.282, 2.231, -9.373], [-0.306, 6.637, -9.333], [-4.832, 11.18, -9.201], [-4.444, 13.36, -7.814], [-8.93, 13.448, -7.883], [0.037, 8.773, -7.851], [-4.458, 8.949, -7.827], [-0.037, 0.146, -7.836], [-0.005, 4.431, -7.878], [-6.702, 13.403, -6.376], [-11.169, 13.403, -6.376], [-2.234, 8.936, -6.376], [-6.702, 8.936, -6.376], [2.234, 4.468, -6.376], [-2.234, 4.468, -6.376], [-6.702, 11.169, -4.653], [-11.169, 11.169, -4.653], [-2.234, 6.702, -4.653], [-6.702, 6.702, -4.653], [-11.169, 15.637, -4.653], [2.234, 6.702, -4.653], [-4.468, 11.169, -2.929], [-8.936, 11.169, -2.929], [0.0, 6.702, -2.929], [-4.468, 6.702, -2.929], [-8.936, 15.637, -2.929], [0.0, 2.234, -2.929], [-4.468, 13.403, -1.464], [-8.936, 13.403, -1.464], [0.0, 8.936, -1.464], [-4.468, 8.936, -1.464], [0.0, 0.0, -1.464], [0.0, 4.468, -1.464], [-6.702, 13.403, 0.0], [-11.169, 13.403, 0.0], [-2.234, 8.936, 0.0], [-6.702, 8.936, 0.0], [2.234, 4.468, 0.0], [-2.234, 4.468, 0.0], [-6.702, 11.169, 1.724], [-11.169, 11.169, 1.724], [-2.234, 6.702, 1.724], [-6.702, 6.702, 1.724], [-11.169, 15.637, 1.724], [2.234, 6.702, 1.724], [-4.468, 11.169, 3.447], [-8.936, 11.169, 3.447], [0.0, 6.702, 3.447], [-4.468, 6.702, 3.447], [-8.936, 15.637, 3.447], [0.0, 2.234, 3.447], [-4.468, 13.403, 4.912], [-8.936, 13.403, 4.912], [0.0, 8.936, 4.912], [-4.468, 8.936, 4.912], [0.0, 0.0, 4.912], [0.0, 4.468, 4.912], [-6.702, 13.403, 6.376], [-11.169, 13.403, 6.376], [-2.234, 8.936, 6.376], [-6.702, 8.936, 6.376], [2.234, 4.468, 6.376], [-2.234, 4.468, 6.376], [-6.726, 11.142, 8.106], [-11.119, 11.168, 8.119], [-2.218, 6.697, 8.078], [-6.618, 6.696, 8.059], [-11.124, 15.656, 8.231], [2.222, 6.688, 8.09], [-4.445, 11.45, 9.672], [0.022, 6.918, 9.75], [-4.427, 6.517, 9.81], [-8.768, 15.809, 10.018], [-0.06, 2.121, 9.986], [-8.988, 10.92, 9.994], [-4.396, 8.991, 10.088], [-0.224, 4.594, 10.679], [-8.702, 13.346, 10.841], [1.85, 4.369, 12.754], [-10.651, 14.08, 12.752], [-2.282, 4.557, 12.696], [-8.391, 16.325, 12.793], [-0.336, 1.917, 12.765], [-6.828, 12.39, 12.72], [-9.267, 10.313, 12.764], [-6.803, 7.171, 12.854], [-1.338, 8.097, 12.837], [-4.568, 9.28, 12.894], [1.498, 2.381, 14.848], [-2.671, 9.721, 14.89], [-11.291, 12.532, 14.977], [3.702, 4.64, 14.957], [-4.185, 4.289, 14.943], [-2.01, 6.437, 14.936], [-5.569, 10.761, 14.977], [-9.052, 14.825, 15.001], [-4.92, 7.472, 14.997], [0.876, 5.592, 15.053], [-1.372, 3.339, 15.009], [-7.811, 8.51, 15.045], [-8.381, 11.617, 15.004], [-6.149, 13.895, 14.98], [-12.415, 13.954, 16.133], [-10.189, 16.209, 16.136], [-3.156, 7.889, 16.127], [-5.396, 5.641, 16.134], [-3.822, 11.12, 16.151], [-6.041, 8.888, 16.149], [0.368, 3.784, 16.152], [-9.562, 13.013, 16.16], [2.581, 5.996, 16.204], [-0.303, 6.978, 16.162], [-7.332, 15.25, 16.209], [-2.511, 4.692, 16.24], [-6.698, 12.104, 16.241], [-8.93, 9.876, 16.26], [-0.134, 1.961, 17.358], [-4.303, 9.294, 17.364], [-3.678, 6.105, 17.399], [-1.455, 8.344, 17.365], [-10.715, 14.407, 17.384], [-8.488, 16.647, 17.412], [-6.557, 7.037, 17.388], [2.076, 4.172, 17.399], [1.418, 7.386, 17.42], [-0.793, 5.159, 17.426], [-7.174, 10.273, 17.427], [-7.86, 13.481, 17.42], [-4.965, 12.501, 17.431], [-10.08, 11.244, 17.432], [1.577, 2.427, 19.62], [3.809, 4.685, 19.613], [0.934, 5.619, 19.622], [-1.931, 6.594, 19.609], [-1.276, 3.377, 19.614], [-4.181, 4.347, 19.613], [-2.578, 9.767, 19.601], [-5.422, 10.712, 19.616], [-4.805, 7.533, 19.596], [-7.664, 8.474, 19.611], [-6.1, 13.93, 19.626], [-8.995, 14.904, 19.625], [-8.319, 11.7, 19.628], [-11.206, 12.682, 19.615], [-10.703, 14.402, 21.823], [-8.47, 16.638, 21.819], [2.064, 4.184, 21.814], [-0.807, 5.14, 21.814], [-0.168, 1.952, 21.822], [1.429, 7.376, 21.816], [-1.446, 8.336, 21.816], [-4.318, 9.286, 21.809], [-3.679, 6.098, 21.812], [-6.552, 7.052, 21.807], [-4.956, 12.478, 21.806], [-7.831, 13.444, 21.815], [-7.188, 10.245, 21.806], [-10.067, 11.208, 21.811], [-10.194, 16.206, 23.045], [-12.429, 13.97, 23.047], [2.571, 5.99, 23.041], [-0.3, 6.948, 23.036], [0.339, 3.759, 23.043], [-2.534, 4.718, 23.04], [-5.406, 5.672, 23.036], [-3.812, 11.096, 23.032], [-3.173, 7.902, 23.036], [-6.046, 8.861, 23.033], [-8.917, 9.819, 23.031], [-7.323, 15.249, 23.04], [-6.683, 12.054, 23.032], [-9.556, 13.013, 23.041], [1.483, 2.373, 24.269], [3.716, 4.609, 24.27], [0.846, 5.565, 24.264], [-2.026, 6.524, 24.263], [-1.39, 3.332, 24.265], [-4.262, 4.288, 24.264], [-2.666, 9.712, 24.258], [-5.539, 10.67, 24.258], [-4.901, 7.477, 24.259], [-7.773, 8.436, 24.258], [-6.176, 13.861, 24.259], [-9.046, 14.819, 24.267], [-8.411, 11.627, 24.258], [-11.28, 12.586, 24.266], [-10.788, 14.331, 26.466], [-8.556, 16.568, 26.466], [1.973, 4.124, 26.464], [-0.894, 5.083, 26.464], [-0.258, 1.89, 26.466], [1.336, 7.316, 26.464], [-1.532, 8.273, 26.461], [-4.404, 9.228, 26.46], [-3.769, 6.038, 26.461], [-6.64, 6.994, 26.459], [-5.047, 12.423, 26.458], [-7.917, 13.375, 26.461], [-7.279, 10.189, 26.458], [-10.15, 11.142, 26.461], [1.484, 2.372, 28.665], [3.717, 4.606, 28.663], [0.846, 5.566, 28.662], [-2.025, 6.521, 28.664], [-1.389, 3.332, 28.662], [-4.259, 4.286, 28.664], [-2.66, 9.711, 28.66], [-5.535, 10.668, 28.655], [-4.896, 7.475, 28.658], [-7.768, 8.433, 28.656], [-6.178, 13.859, 28.659], [-9.05, 14.816, 28.662], [-8.413, 11.624, 28.659], [-11.284, 12.58, 28.664], [-10.195, 16.198, 29.887], [-12.429, 13.967, 29.888], [2.573, 5.991, 29.888], [-0.297, 6.949, 29.888], [0.337, 3.754, 29.885], [-2.533, 4.712, 29.89], [-5.404, 5.668, 29.89], [-3.806, 11.096, 29.88], [-3.169, 7.905, 29.885], [-6.042, 8.861, 29.879], [-8.916, 9.813, 29.882], [-7.323, 15.24, 29.888], [-6.681, 12.047, 29.878], [-9.557, 13.007, 29.888], [-10.702, 14.389, 31.116], [-8.47, 16.626, 31.113], [2.065, 4.182, 31.11], [-0.804, 5.141, 31.109], [-0.172, 1.951, 31.116], [1.428, 7.373, 31.116], [-1.444, 8.329, 31.118], [-4.316, 9.291, 31.102], [-3.677, 6.1, 31.113], [-6.548, 7.057, 31.109], [-4.954, 12.475, 31.106], [-7.827, 13.427, 31.104], [-7.187, 10.241, 31.107], [-10.063, 11.195, 31.104], [1.572, 2.447, 33.312], [3.788, 4.667, 33.303], [0.937, 5.623, 33.311], [-1.906, 6.564, 33.317], [-1.3, 3.414, 33.318], [-4.17, 4.337, 33.313], [-2.574, 9.78, 33.304], [-5.444, 10.727, 33.307], [-4.791, 7.554, 33.308], [-7.689, 8.494, 33.304], [-6.074, 13.9, 33.304], [-8.936, 14.845, 33.302], [-8.314, 11.666, 33.303], [-11.186, 12.611, 33.3]]}}], "notes_on_the_results": {"notes": ["in cells 1, 2 and 3 the two interfaces together are rich in the semiconductor's anions, as the search could choose among a face's endings and add atoms; a real contact with fewer to draw on could have another barrier", "the search could add or remove atoms at the chemical potentials given, as if from a reservoir, and the interface energy includes what that gained; had the two crystals been their only source, with pure elements left over or the alloy's proportions shifted, the same cells would give 1.89 J/m², or less if those elements reacted in turn", "along (001) this ordered alloy is a stack of pure planes, and the search tried only three of each face's four endings, so which parent compound's layer meets the contact, and a surplus of up to a plane, may come from that limit or from only a slight preference"]}, "run_times": ["structure search with the learned potential PET-MAD, 3 runs (219 to 314 atoms): 1,307 to 1,889 s each on 16 vCPUs (AMD EPYC).", "r²SCAN relaxation in our DFT code, 3 runs (219 to 314 atoms): 432 to 784 s each on 60 vCPUs (AMD EPYC).", "r²SCAN single point in our DFT code (219 atoms): 364 s on 60 vCPUs (AMD EPYC).", "r²SCAN single point in our DFT code, 2 runs (269 to 314 atoms): 341 to 469 s each on 60 vCPUs (AMD EPYC)."]}